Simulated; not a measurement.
{"formula": "Cu2AlBS4", "space_group": "I-4", "property": "core-level binding energy in X-ray photoemission", "of": {"line": "Al 2p3/2"}, "method": {"name": "HSE06 without the valence electrons' spin–orbit coupling, with a core electron taken out of one atom in a supercell of 64 atoms, and the valence electrons relaxed (ΔSCF)", "program": "dft", "known_error": "In our tests without moments, this calculation in HSE06 missed 25 measured lines of B to Ti by 0.45 eV on average, mostly on the low side."}, "notes": ["The hole leaves the supercell charged. The DFT code adds 0.30 eV for its periodic images, with the electrons' permittivity of 6.7 to 6.9 that it gives in r²SCAN.", "Counted from the valence band's top, an energy tells as much of that top as of the atom's charge, and a spectrum that is counted from the Fermi level would lie higher.", "The energies are the calculation's own, with no measured line to set their scale. In the supercell, the DFT code's search for a lower state of the electrons was off. Satellites, vibrations and surfaces are left out.", "The remaining notes are on the crystal's structure and ground state.", "r²SCAN puts Cu's and Ag's filled d levels too high, so such a compound's gap is typically 0.6 to 1.1 eV too narrow, and can close."], "values": {"binding_energy_from_the_valence_band_top_eV": 73.41, "counted_from": "the valence band's top"}, "structure": {"cell": {"a": 5.122, "c": 9.85}, "sites": [["Cu", "2a", 0, 0, 0], ["Cu", "2c", 0, 0.5, 0.25], ["Al", "2b", 0, 0, 0.5], ["B", "2d", 0, 0.5, 0.75], ["S", "8g", 0.2192, 0.2794, 0.6362]], "relaxed_in": "r²SCAN", "starting_structure": "a calculated one, made by putting other elements into a structure from the Materials Project or the Crystallography Open Database and relaxing it with the learned potential PET-OMat"}, "ground_state": {"method": "r²SCAN", "program": "dft", "energy_above_hull_meV_per_atom": 12, "magnetic_order": "none"}, "notes_on_the_results": {"notes": ["The same calculation in plain r²SCAN gives 75.54 eV. Part of that difference is the core's own, and alike in all of the element's crystals."]}, "run_times": {"this_property": ["HSE06 single point (8 atoms, 72 k-points): 14 s on 16 vCPUs (AMD EPYC).", "r²SCAN DFPT permittivity and Born charges with their ground state (8 atoms, 128 k-points, further k-points of its own for the field's response): 15 s on 16 vCPUs (AMD EPYC).", "pydefect, image-charge correction: 2 s on 4 vCPUs (AMD EPYC).", "HSE06 ΔSCF core-level binding energy from a ground state and a spin-polarised core-hole run (64 atoms, 9 k-points): 13 min on 32 vCPUs (AMD EPYC).", "r²SCAN single point (8 atoms, 72 k-points): 5 s on 4 vCPUs (AMD EPYC).", "r²SCAN ΔSCF core-level binding energy from a ground state and a spin-polarised core-hole run (64 atoms, 9 k-points): 67 s on 16 vCPUs (AMD EPYC).", "Together these used 7.2 vCPU-hours."]}}